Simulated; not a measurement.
{"material": "P4/mbm Mo₃B₂(100) on P6₃/mmc Ti₂AlC(0001)", "family": "joints between two conductors", "design": {"substrate": "Ti2AlC", "film": "Mo3B2", "fit": 1}, "method": "One abrupt interface between two stoichiometric slabs in vacuum, at 0 K, with the film strained to the substrate. Indices are on the axes of each space group's standard setting. Each crystal was relaxed beforehand in r²SCAN+rVV10 in VASP. The learned potential PET-MAD ranked its faces and endings, and with D3 chose the arrangement, and but for magnetic metals and some other magnets set the film's thinning and inner displacements and each slab's far face, which DFT holds as they are. r²SCAN+rVV10 in our DFT code (PAW, 480 eV, dipole correction) relaxed up to 6 Å on each side of the interface, and the same atoms of each slab alone, for up to three pairs of endings. The values are those of the pair with the highest work of separation less the cost of its two cuts, which is the potential's less what the bare slabs gain in DFT.", "check_against_measurements": {"summary": "The works were compared with published values for 30 pairs. The 6 pairs of solid elements, whose values rest on estimated surface energies, were 0.27 J/m² off (root mean square), but the 24 of a metal on a carbide, nitride or boride, mostly measured as liquid drops and then raised by 28% (the median by which the solid metals' calculated surface energies exceed their liquids' measured surface tensions), were 1.3 J/m² too high on average, and their differences hardly beat predicting none (1.15 against 1.26 J/m²). The work functions of 41 faces, nearly all of elements, were 0.31 eV off, and 0.11 eV too low on average. Works between other compounds, and the distance, are unchecked. About a fifth of the library was added after this comparison: most of its magnets, ordered alloys and semimetals, every crystal of over 24 atoms, and those with Pr, Nd or a noble gas.", "properties": {"work of separation": {"bar": "missed, with an error in a change of 1.18 J/m², against a bar of 0.45 and 1.44 for predicting no change", "least_change_taken_as_resolved": "1.45 J/m²"}, "contact potential": {"bar": "missed, with an error in a change of 0.41 eV, against a bar of 0.30 and 0.82 for predicting no change", "least_change_taken_as_resolved": "0.45 eV"}}}, "warnings": ["Nothing tests how far the two crystals would react in time, or whether this interface could be grown. Other faces, endings or oxygen contents can give very different values."], "substrate": {"formula": "Ti2AlC", "space_group": "P6_3/mmc", "lattice_lengths_A": [3.052, 3.052, 13.682], "face": "(0001)", "cells_in_the_ending": 1, "outer_planes_before_relaxing": "Ti, C at 1.1 Å, Ti at 2.3 Å", "on_the_relaxed_bare_face": "each element's outermost atom lies at a depth of 0.0 Å for Ti, 1.1 Å for C and 4.6 Å for Al", "bare_work_function_eV": 4.82}, "film": {"formula": "Mo3B2", "space_group": "P4/mbm", "lattice_lengths_A": [6.01, 6.01, 3.142], "face": "(100)", "cells_in_the_ending": 1, "outer_planes_before_relaxing": "B, Mo at 0.4 Å, Mo at 1.3 Å, B at 1.7 Å", "on_the_relaxed_bare_face": "each element's outermost atom lies at a depth of 0.0 Å for B and 0.3 Å for Mo", "note": "The lattice lengths are the unstrained crystal's, and the bare levels the strained film's.", "bare_work_function_eV": 4.63}, "fit": "5 cells of Mo₃B₂(100) on 12 of Ti₂AlC(0001), with [010] along [11-20], in 96.8 Å² and 196 atoms; the film is strained by +1.6% and +0.9% in the plane and −0.6% along its normal", "values": {"work_of_separation_J_per_m2": 4.89, "shortest_distance_across_A": 2.12, "contact_potential_eV": -0.18}, "standard_errors": {"work_of_separation_J_per_m2": 0.12, "contact_potential_eV": 0.04, "shortest_distance_across_A": 0.11}, "definitions": {"work_of_separation_J_per_m2": "The energy to part the interface into two relaxed slabs, with the film still strained.", "shortest_distance_across_A": "The shortest distance between an atom of the substrate and one of the film.", "contact_potential_eV": "The film's work function less the substrate's, on the bare faces that join.", "standard_errors": "Rough allowances for tied endings, a field in a slab, charge in r²SCAN's bands or a semimetal's gap on the k-mesh. They aren't statistical, and leave out the method's own error."}, "search": ["the learned potential PET-MAD, with D3's dispersion, relaxed 48 placings of 6 pairs of endings, and has a work of separation of 5.22 J/m² for this one", "Ti₂AlC ends, before relaxing and in one cell of its face, in Ti, C at 1.1 Å, Ti at 2.3 Å", "Mo₃B₂ ends, before relaxing and in one cell of its face, in B, Mo at 0.4 Å, Mo at 1.3 Å, B at 1.7 Å"], "other_endings": ["in the same DFT with Mo₃B₂ ending in Mo, B at 0.4 Å, Mo at 1.0 Å, B at 1.7 Å, which ranks 0.01 J/m² behind: contact potential −0.27 eV and work of separation 4.64 J/m², with a bare work function of 4.55 eV for Mo₃B₂ and B–Ti nearest across (its joined cell's furthest atom, of Mo, moved 0.35 Å)", "in the same DFT with Mo₃B₂ ending in Mo, B at 0.7 Å, Mo at 1.0 Å, Mo at 2.0 Å, which ranks 0.62 J/m² behind: contact potential −0.98 eV and work of separation 4.27 J/m², with a bare work function of 3.84 eV for Mo₃B₂ and Mo–Ti nearest across (its joined cell's furthest atom, of Mo, moved 0.40 Å)", "another pair of endings ties with the first, in this ranking or in the potential's alone, so its values could have come first"], "bonding": "shortest distance across 2.12 Å (B–Ti, the film's atom first); contacts within 1.17 times their covalent radii and 0.7 Å of both atoms' shortest: B–Ti 11.4 per nm² at 2.12–2.65 Å, Mo–Ti 10.3 per nm² at 2.50–3.03 Å", "structure": {"cell_A": [[-6.104, 0.0, 0.0], [0.0, -15.859, 0.0], [0.0, 0.0, 38.4]], "symbols": "Al Ti C Ti Al Ti C Ti Al Ti C Ti Al Ti C Ti Al Ti C Ti Al Ti C Ti Al Ti C Ti Al Ti C Ti Al Ti C Ti Al Ti C Ti Al Ti C Ti Al Ti C Ti Al Ti C Ti Al Ti C Ti Al Ti C Ti Al Ti C Ti Al Ti C Ti Al Ti C Ti Al Ti C Ti Al Ti C Ti Al Ti C Ti Al Ti C Ti Al Ti C Ti Al Ti C Ti Mo B Mo Mo B Mo B Mo Mo B Mo B Mo Mo B Mo B Mo Mo B Mo B Mo Mo B Mo B Mo Mo B Mo B Mo Mo B Mo B Mo Mo B Mo B Mo Mo B Mo B Mo Mo B Mo B Mo Mo B Mo B Mo Mo B Mo B Mo Mo B Mo B Mo Mo B Mo B Mo Mo B Mo B Mo Mo B Mo B Mo Mo B Mo B Mo Mo B Mo B Mo Mo B Mo B Mo Mo B", "substrate_atoms": 96, "positions_from_the_learned_potential_A": [[-4.57, -11.46, 7.1], [-3.05, -12.33, 9.34], [-4.58, -13.22, 10.5], [-4.58, -11.45, 11.65], [-3.05, -12.33, 13.9], [-4.59, -11.46, 16.14], [-4.62, -13.24, 17.27], [-3.15, -12.32, 18.38], [-1.52, -11.46, 7.1], [-6.1, -12.33, 9.34], [-1.52, -13.22, 10.5], [-1.52, -11.45, 11.65], [-0.0, -12.33, 13.9], [-1.52, -11.46, 16.14], [-1.54, -13.19, 17.3], [-6.09, -12.33, 18.51], [-3.05, -8.81, 7.1], [-1.52, -9.69, 9.34], [-3.05, -10.57, 10.5], [-3.05, -8.81, 11.65], [-1.53, -9.69, 13.9], [-3.05, -8.82, 16.11], [-3.06, -10.56, 17.24], [-1.52, -9.73, 18.41], [-4.57, -6.17, 7.1], [-3.05, -7.05, 9.34], [-4.58, -7.93, 10.5], [-4.58, -6.17, 11.65], [-3.05, -7.05, 13.9], [-4.59, -6.16, 16.17], [-4.6, -7.92, 17.23], [-3.04, -7.12, 18.35], [-6.1, -8.81, 7.1], [-4.58, -9.69, 9.34], [-6.1, -10.57, 10.5], [-6.1, -8.81, 11.65], [-4.58, -9.69, 13.9], [-6.1, -8.82, 16.15], [-6.09, -10.59, 17.31], [-4.56, -9.61, 18.46], [-1.52, -6.17, 7.1], [-6.1, -7.05, 9.34], [-1.52, -7.93, 10.5], [-1.52, -6.17, 11.65], [-6.1, -7.05, 13.9], [-1.5, -6.16, 16.18], [-1.5, -7.97, 17.27], [-0.02, -7.12, 18.58], [-3.05, -3.53, 7.1], [-1.52, -4.41, 9.34], [-3.05, -5.29, 10.5], [-3.05, -3.52, 11.65], [-1.53, -4.41, 13.9], [-3.03, -3.53, 16.17], [-3.03, -5.29, 17.3], [-1.5, -4.41, 18.58], [-4.57, -0.88, 7.1], [-3.05, -1.76, 9.34], [-4.58, -2.64, 10.5], [-4.58, -0.88, 11.65], [-3.05, -1.76, 13.9], [-4.59, -0.89, 16.15], [-4.59, -2.64, 17.32], [-3.04, -1.7, 18.36], [-6.1, -3.53, 7.1], [-4.58, -4.41, 9.34], [-6.1, -5.29, 10.5], [-6.1, -3.52, 11.65], [-4.58, -4.41, 13.9], [-6.1, -3.54, 16.21], [-6.09, -5.32, 17.38], [-4.53, -4.41, 18.46], [-1.52, -0.88, 7.1], [-6.1, -1.76, 9.34], [-1.52, -2.64, 10.5], [-1.52, -0.88, 11.65], [-0.0, -1.76, 13.9], [-1.5, -0.89, 16.14], [-1.5, -2.65, 17.3], [-0.01, -1.72, 18.58], [-3.05, -14.1, 7.1], [-1.52, -14.98, 9.34], [-3.05, -0.0, 10.5], [-3.05, -14.1, 11.65], [-1.53, -14.98, 13.9], [-3.06, -14.08, 16.13], [-3.03, -15.83, 17.22], [-1.52, -14.93, 18.41], [-6.1, -14.1, 7.1], [-4.58, -14.98, 9.34], [-6.1, -0.0, 10.5], [-6.1, -14.1, 11.65], [-4.58, -14.98, 13.9], [-0.02, -14.1, 16.16], [-0.01, -0.02, 17.3], [-4.56, -15.06, 18.46], [-0.72, -1.24, 31.3], [-2.87, -1.24, 30.62], [-4.64, -2.82, 30.28], [-1.58, -2.83, 29.47], [-5.94, -1.24, 29.13], [-3.63, -1.24, 28.4], [-1.26, -1.24, 27.71], [-5.65, -2.82, 27.38], [-2.58, -2.82, 26.46], [-4.32, -1.24, 26.11], [-0.58, -1.24, 25.43], [-2.96, -1.24, 24.75], [-4.7, -2.81, 24.41], [-1.6, -2.81, 23.52], [-6.01, -1.23, 23.02], [-3.69, -1.24, 22.44], [-1.28, -1.25, 21.76], [-5.69, -2.86, 21.31], [-2.63, -2.84, 20.68], [-4.37, -1.16, 20.17], [-0.72, -4.41, 31.3], [-2.87, -4.42, 30.62], [-4.64, -5.99, 30.28], [-1.58, -6.0, 29.47], [-5.94, -4.41, 29.13], [-3.63, -4.41, 28.4], [-1.26, -4.41, 27.71], [-5.65, -6.0, 27.38], [-2.58, -5.99, 26.46], [-4.32, -4.41, 26.11], [-0.58, -4.41, 25.43], [-2.94, -4.41, 24.8], [-4.71, -6.0, 24.41], [-1.6, -6.0, 23.51], [-6.0, -4.41, 23.09], [-3.63, -4.41, 22.61], [-1.26, -4.41, 21.77], [-5.69, -5.96, 21.32], [-2.62, -5.98, 20.68], [-4.23, -4.41, 20.57], [-0.72, -7.58, 31.3], [-2.87, -7.59, 30.62], [-4.64, -9.16, 30.28], [-1.58, -9.17, 29.47], [-5.94, -7.58, 29.13], [-3.63, -7.58, 28.4], [-1.26, -7.58, 27.71], [-5.65, -9.17, 27.38], [-2.58, -9.17, 26.46], [-4.32, -7.58, 26.11], [-0.58, -7.58, 25.43], [-2.96, -7.58, 24.75], [-4.7, -9.16, 24.39], [-1.62, -9.15, 23.51], [-6.01, -7.59, 23.02], [-3.69, -7.58, 22.44], [-1.29, -7.57, 21.76], [-5.71, -9.17, 21.27], [-2.64, -9.1, 20.65], [-4.36, -7.62, 20.2], [-0.72, -10.76, 31.3], [-2.87, -10.76, 30.62], [-4.64, -12.33, 30.28], [-1.58, -12.34, 29.47], [-5.94, -10.75, 29.13], [-3.63, -10.75, 28.4], [-1.26, -10.75, 27.71], [-5.65, -12.34, 27.38], [-2.58, -12.34, 26.46], [-4.32, -10.75, 26.11], [-0.58, -10.75, 25.43], [-2.95, -10.75, 24.76], [-4.69, -12.34, 24.41], [-1.6, -12.34, 23.54], [-5.99, -10.73, 23.08], [-3.64, -10.74, 22.48], [-1.26, -10.7, 21.82], [-5.65, -12.34, 21.45], [-2.38, -12.34, 20.78], [-4.21, -10.9, 20.28], [-0.72, -13.93, 31.3], [-2.87, -13.93, 30.62], [-4.64, -15.51, 30.28], [-1.58, -15.51, 29.47], [-5.94, -13.93, 29.13], [-3.63, -13.92, 28.4], [-1.26, -13.93, 27.71], [-5.65, -15.51, 27.38], [-2.58, -15.51, 26.46], [-4.32, -13.92, 26.11], [-0.58, -13.92, 25.43], [-2.95, -13.93, 24.76], [-4.7, -15.52, 24.4], [-1.62, -15.53, 23.51], [-5.99, -13.95, 23.09], [-3.64, -13.93, 22.49], [-1.25, -13.97, 21.82], [-5.69, -15.49, 21.29], [-2.62, -15.58, 20.66], [-4.16, -13.82, 20.31]], "relaxed_positions_A": [[-4.57, -11.46, 7.1], [-3.05, -12.33, 9.34], [-4.58, -13.22, 10.5], [-4.58, -11.45, 11.65], [-3.05, -12.33, 13.9], [-4.6, -11.45, 16.16], [-4.62, -13.24, 17.29], [-3.14, -12.31, 18.42], [-1.52, -11.46, 7.1], [-6.1, -12.33, 9.34], [-1.52, -13.22, 10.5], [-1.52, -11.45, 11.65], [0.0, -12.33, 13.9], [-1.52, -11.46, 16.16], [-1.54, -13.19, 17.33], [-6.08, -12.32, 18.56], [-3.05, -8.81, 7.1], [-1.52, -9.69, 9.34], [-3.05, -10.57, 10.5], [-3.05, -8.81, 11.65], [-1.53, -9.69, 13.9], [-3.05, -8.81, 16.12], [-3.06, -10.55, 17.25], [-1.53, -9.72, 18.43], [-4.57, -6.17, 7.1], [-3.05, -7.05, 9.34], [-4.58, -7.93, 10.5], [-4.58, -6.17, 11.65], [-3.05, -7.05, 13.9], [-4.6, -6.15, 16.18], [-4.6, -7.91, 17.24], [-3.05, -7.11, 18.38], [-6.1, -8.81, 7.1], [-4.58, -9.69, 9.34], [-6.1, -10.57, 10.5], [-6.1, -8.81, 11.65], [-4.58, -9.69, 13.9], [-6.1, -8.81, 16.16], [-6.09, -10.58, 17.34], [-4.55, -9.61, 18.47], [-1.52, -6.17, 7.1], [-6.1, -7.05, 9.34], [-1.52, -7.93, 10.5], [-1.52, -6.17, 11.65], [-6.1, -7.05, 13.9], [-1.5, -6.16, 16.2], [-1.5, -7.96, 17.29], [-0.03, -7.11, 18.59], [-3.05, -3.53, 7.1], [-1.52, -4.41, 9.34], [-3.05, -5.29, 10.5], [-3.05, -3.52, 11.65], [-1.53, -4.41, 13.9], [-3.03, -3.53, 16.18], [-3.03, -5.28, 17.31], [-1.5, -4.4, 18.62], [-4.57, -0.88, 7.1], [-3.05, -1.76, 9.34], [-4.58, -2.64, 10.5], [-4.58, -0.88, 11.65], [-3.05, -1.76, 13.9], [-4.6, -0.89, 16.15], [-4.59, -2.63, 17.32], [-3.06, -1.71, 18.38], [-6.1, -3.53, 7.1], [-4.58, -4.41, 9.34], [-6.1, -5.29, 10.5], [-6.1, -3.52, 11.65], [-4.58, -4.41, 13.9], [-6.11, -3.53, 16.23], [-6.1, -5.31, 17.41], [-4.55, -4.39, 18.5], [-1.52, -0.88, 7.1], [-6.1, -1.76, 9.34], [-1.52, -2.64, 10.5], [-1.52, -0.88, 11.65], [0.0, -1.76, 13.9], [-1.5, -0.89, 16.15], [-1.51, -2.65, 17.32], [-0.02, -1.71, 18.6], [-3.05, -14.1, 7.1], [-1.52, -14.98, 9.34], [-3.05, -0.0, 10.5], [-3.05, -14.1, 11.65], [-1.53, -14.98, 13.9], [-3.07, -14.08, 16.14], [-3.04, -15.84, 17.22], [-1.53, -14.95, 18.43], [-6.1, -14.1, 7.1], [-4.58, -14.98, 9.34], [-6.1, -0.0, 10.5], [-6.1, -14.1, 11.65], [-4.58, -14.98, 13.9], [-0.01, -14.1, 16.18], [-0.01, -0.02, 17.31], [-4.56, -15.06, 18.46], [-0.7, -1.25, 31.33], [-2.85, -1.25, 30.65], [-4.62, -2.83, 30.31], [-1.56, -2.83, 29.5], [-5.92, -1.25, 29.16], [-3.61, -1.24, 28.44], [-1.24, -1.25, 27.75], [-5.63, -2.83, 27.41], [-2.56, -2.83, 26.49], [-4.3, -1.24, 26.14], [-0.57, -1.24, 25.46], [-2.95, -1.24, 24.78], [-4.7, -2.81, 24.43], [-1.61, -2.82, 23.53], [-6.01, -1.24, 23.06], [-3.68, -1.24, 22.43], [-1.25, -1.26, 21.78], [-5.68, -2.87, 21.34], [-2.6, -2.85, 20.7], [-4.36, -1.17, 20.18], [-0.7, -4.42, 31.33], [-2.85, -4.42, 30.65], [-4.62, -6.0, 30.31], [-1.56, -6.0, 29.5], [-5.92, -4.42, 29.16], [-3.61, -4.41, 28.44], [-1.24, -4.42, 27.75], [-5.63, -6.0, 27.41], [-2.56, -6.0, 26.49], [-4.3, -4.42, 26.14], [-0.57, -4.41, 25.46], [-2.93, -4.42, 24.82], [-4.7, -6.01, 24.44], [-1.62, -6.01, 23.53], [-6.01, -4.41, 23.1], [-3.62, -4.41, 22.62], [-1.23, -4.42, 21.77], [-5.68, -5.97, 21.37], [-2.6, -5.99, 20.7], [-4.21, -4.41, 20.59], [-0.7, -7.59, 31.33], [-2.85, -7.59, 30.65], [-4.62, -9.17, 30.31], [-1.56, -9.18, 29.5], [-5.92, -7.59, 29.16], [-3.61, -7.59, 28.44], [-1.24, -7.59, 27.75], [-5.63, -9.18, 27.41], [-2.56, -9.17, 26.49], [-4.3, -7.59, 26.14], [-0.57, -7.59, 25.46], [-2.95, -7.59, 24.78], [-4.69, -9.17, 24.43], [-1.63, -9.16, 23.54], [-6.02, -7.6, 23.06], [-3.68, -7.59, 22.44], [-1.26, -7.57, 21.77], [-5.69, -9.17, 21.32], [-2.62, -9.12, 20.67], [-4.35, -7.63, 20.21], [-0.7, -10.76, 31.33], [-2.85, -10.77, 30.65], [-4.62, -12.34, 30.31], [-1.56, -12.35, 29.5], [-5.92, -10.76, 29.16], [-3.61, -10.76, 28.44], [-1.24, -10.76, 27.75], [-5.63, -12.35, 27.41], [-2.56, -12.34, 26.49], [-4.3, -10.76, 26.14], [-0.57, -10.76, 25.46], [-2.94, -10.75, 24.79], [-4.68, -12.34, 24.44], [-1.63, -12.34, 23.57], [-6.0, -10.74, 23.1], [-3.63, -10.75, 22.47], [-1.23, -10.72, 21.83], [-5.65, -12.35, 21.48], [-2.39, -12.34, 20.81], [-4.24, -10.89, 20.27], [-0.7, -13.93, 31.33], [-2.85, -13.94, 30.65], [-4.62, -15.51, 30.31], [-1.56, -15.52, 29.5], [-5.92, -13.93, 29.16], [-3.61, -13.93, 28.44], [-1.24, -13.93, 27.75], [-5.63, -15.52, 27.41], [-2.56, -15.52, 26.49], [-4.3, -13.93, 26.14], [-0.57, -13.93, 25.46], [-2.94, -13.93, 24.79], [-4.69, -15.52, 24.43], [-1.63, -15.53, 23.54], [-6.0, -13.95, 23.11], [-3.63, -13.94, 22.49], [-1.22, -13.96, 21.83], [-5.69, -15.5, 21.34], [-2.6, -15.57, 20.68], [-4.2, -13.84, 20.31]], "largest_force_eV_per_A": 0.04}, "run_times": ["structure search with the learned potential PET-MAD and D3 (196 atoms): 405 s on 16 vCPUs (AMD EPYC).", "r²SCAN+rVV10 relaxation of a slab in our DFT code, 7 runs (96 to 196 atoms): 93 to 827 s each on 16 vCPUs (AMD EPYC, Intel Xeon).", "r²SCAN+rVV10 single point of a slab in our DFT code, 7 runs (96 to 196 atoms): 42 to 338 s each on 16 vCPUs (AMD EPYC, Intel Xeon)."]}